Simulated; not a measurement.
{"formula": "WO3", "space_group": "P4/ncc", "property": "thermal expansion", "method": {"name": "harmonic phonons by finite displacements in r²SCAN", "program": "Our DFT code for the forces and phonopy 4.13 for the interpolation, with our own scripts for the force constants and sums", "known_error": "In our tests of r²SCAN, 11 of 136 crystals with a measured structure had an imaginary mode, and in 7 crystals whose lowest mode was at 20i to 73i cm⁻¹, VASP's lay within 9 cm⁻¹ of it."}, "notes": ["The values leave out spin–orbit coupling.", "The remaining notes are on the crystal's structure and ground state.", "The gap in r²SCAN is typically 20 to 30% too narrow, by our tests."], "caution": "Some of these results are doubtful; see the notes after them.", "values": {"mean_linear_expansion_at_300_K_1e-6_per_K": null}, "structure": {"origin_choice": 2, "cell": {"a": 5.221, "c": 7.947}, "sites": [["W", "4c", 0.25, 0.25, 0.2141], ["O", "4c", 0.25, 0.25, 0.4953], ["O", "8f", 0.0441, 0.9559, 0.25]], "relaxed_in": "r²SCAN", "starting_structure": "a calculated one from the Materials Project"}, "ground_state": {"method": "r²SCAN", "program": "our DFT code", "energy_above_hull_meV_per_atom": 5, "magnetic_order": "none"}, "notes_on_the_results": {"notes": ["No expansion was calculated, since the quasi-harmonic approximation needs every phonon to be real.", "There are imaginary modes at 6 of the 8 wavevectors that were calculated. The lowest calculated mode is 124i cm⁻¹ at Γ. It has 71% of its kinetic energy on O and 29% on W, and moves the atoms mostly perpendicular to c. O moves furthest. So the crystal would distort at 0 K, unless zero-point motion prevents it. Heat can make such a structure stable, which harmonic phonons can't show.", "The remaining notes are on the crystal's structure and ground state.", "The crystal lies 5 meV per atom above another structure of this formula, a measured one (COD 2106293) in space group P-1."]}, "run_times": {"this_property": ["Our DFT code, r²SCAN single point (16 atoms, 128 k-points): 14 s on 4 vCPUs (AMD EPYC).", "Our DFT code, r²SCAN single point, 46 runs: from 9 s (16 atoms, 128 k-points) to 59 s (64 atoms, 32 k-points) on 16 vCPUs, summing to 22 min.", "Our DFT code, r²SCAN DFPT permittivity and Born charges with their ground state (16 atoms, 64 k-points, 216-point k-mesh for the density and further k-points of its own for the field's response): 56 s on 16 vCPUs (AMD EPYC).", "phonopy, phonon spectrum and thermal properties from given force constants (16 atoms): 3 s on 4 vCPUs (AMD EPYC).", "phonopy, phonon density of states from given force constants (16 atoms): 3 s on 4 vCPUs (AMD EPYC).", "Together these used 6.1 vCPU-hours."]}}